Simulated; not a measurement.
{"material": "amorphous Ta₅₀La₃₅Hf₁₅ oxide", "family": "amorphous high-κ oxides", "design": {"base": "Ta", "second": "Hf", "second_percent": 15, "third": "La", "third_percent": 35, "fourth": null, "fourth_percent": 0, "nitrogen": 0}, "nominal_atomic_percent": {"Hf": 4.88, "La": 11.38, "O": 67.48, "Ta": 16.26}, "method": "One cell of this glass, which learned potentials quenched from the melt and DFT then relaxed. One cell's values scatter about the glass's. Springs kept the hot anions from pairing. So fast a quench leaves more disorder than a real glass has, and the composition may really crystallise or unmix. VASP then calculated the cells in r²SCAN+rVV10 at one k-point, without spin. A cell counts as relaxed if no force is over 0.15 eV/Å. A learned potential proposes how the ions follow a strain or a field, and directions in which it slides are pinned. That can leave one cell's modulus a fifth too high. The moduli are Voigt's averages, an upper bound. Neighbours are counted within 1.32 times the cation's usual distance to its three nearest anions, and their means are over the cations. The mean bond length averages each kind of bond's median. The formation energy is from the elements' crystals and molecules, whose runs had their own cutoff and k-meshes, with no correction. The electrons' responses are plain r²SCAN's. The spectrum is of independent electrons on a finer mesh, with the empty bands raised by HSE06's shift. Tauc's line is fitted where α is 30,000 to 200,000 per cm, and no gap is given where it ends well below the cells' lowest transitions. The index is at 633 nm, from ε∞ in a finite field, with that spectrum's dispersion.", "check_against_measurements": {"summary": "Against measurements on dense films and bulk glasses of oxides and oxynitrides, this method's mean error, and its root-mean-square error in a change, were: density 1% low and 5% (45 cases); Young's modulus 18% low and 21% (29 cases); index 1% high and 3% (34 cases); dielectric constant κ 3% low and 37% (76 cases); Tauc gap 13% low and 23% (31 cases, and 1 with no value). Over amorphous materials of all sorts, they were 1% high and 2% for 50 bond lengths, and 1% high and 13% for 53 coordination numbers. No formation energy or thermal conductivity was compared.", "properties": {"density": {"bar": "met", "least_change_taken_as_resolved": "12%"}, "Young's modulus": {"bar": "missed, with an error in a change of 21% (23% among films), against a bar of 11% and 64% for predicting no change", "least_change_taken_as_resolved": "26%"}, "refractive index": {"bar": "missed, with an error in a change of 4.1% among films, against a bar of 3.5% and 19% for predicting no change", "least_change_taken_as_resolved": "7%"}, "dielectric constant κ": {"bar": "missed, with an error in a change of 37% (45% among films), against a bar of 15% and 90% for predicting no change", "least_change_taken_as_resolved": "57%"}, "Tauc gap": {"bar": "missed, with an error in a change of 23%, against a bar of 9% and 39% for predicting no change", "least_change_taken_as_resolved": "26%"}, "mean bond length": {"bar": "missed, with an error in a change of 2.7% among films, against a bar of 2% and 22% for predicting no change", "least_change_taken_as_resolved": "4%"}, "mean coordination number": {"bar": "missed, with an error in a change of 13% (15% among films), against a bar of 10% and 69% for predicting no change", "least_change_taken_as_resolved": "17%"}}}, "known_limit": "In the comparison with measurements, five of nine films with much La or Zr had a calculated κ of 1.6 to 1.8 times the measured one, though two of LaLuO₃ had a third too little. So a rise in κ that comes from adding either may not be real.", "atoms_in_the_cell": {"Hf": 5, "La": 11, "O": 69, "Ta": 17}, "density_g_per_cm3": 7.463, "youngs_modulus_gpa": 108.227, "mean_coordination": 6.364, "mean_bond_length_angstrom": 2.197, "formation_energy_ev_per_atom": -3.416, "static_dielectric_constant": 18.794, "refractive_index": 2.052, "tauc_gap_ev": 5.222, "bulk_modulus_gpa": 93.15, "shear_modulus_gpa": 41.423, "electronic_dielectric_constant": 4.07, "hse06_gap_between_levels_at_gamma_ev": 5.088, "failures": [], "structure_from_the_learned_potential": {"cubic_cell_side_angstrom": 11.383, "positions_angstrom": {"Hf": [[2.926, 6.492, 9.79], [7.663, 0.995, 11.236], [9.154, 9.546, 9.972], [2.116, 1.631, 9.733], [2.829, 9.599, 8.414]], "La": [[2.414, 6.115, 3.775], [11.258, 7.258, 7.383], [5.283, 3.862, 4.452], [8.216, 0.786, 7.396], [5.771, 9.738, 10.253], [4.224, 9.801, 3.289], [7.116, 7.521, 5.217], [5.092, 3.474, 10.578], [2.099, 2.491, 2.241], [0.992, 3.066, 6.296], [0.301, 7.88, 11.357]], "O": [[8.047, 0.974, 2.027], [9.784, 5.711, 3.91], [7.243, 9.636, 6.617], [0.738, 2.555, 11.256], [0.67, 7.462, 4.975], [5.805, 6.786, 7.356], [11.297, 0.629, 2.104], [9.277, 8.07, 0.449], [2.916, 7.509, 7.688], [6.862, 4.952, 9.839], [6.851, 4.556, 2.828], [6.959, 2.82, 0.651], [1.844, 0.188, 0.346], [10.701, 4.789, 6.344], [4.236, 9.737, 0.788], [6.419, 7.858, 0.908], [0.999, 9.573, 7.679], [0.056, 10.957, 5.703], [3.893, 2.299, 8.77], [3.347, 4.098, 3.267], [7.677, 11.097, 9.507], [5.586, 0.6, 11.189], [10.578, 9.644, 3.51], [10.411, 8.115, 9.369], [0.936, 6.084, 9.324], [3.702, 2.513, 5.892], [1.16, 1.578, 4.254], [9.409, 3.933, 1.665], [10.71, 10.155, 11.251], [2.293, 5.244, 6.151], [4.999, 8.715, 5.281], [4.228, 7.395, 2.727], [0.712, 4.344, 3.013], [10.092, 4.147, 9.596], [11.318, 5.399, 0.404], [2.828, 6.904, 0.458], [4.584, 6.01, 5.148], [8.425, 3.392, 7.08], [7.913, 10.243, 0.363], [3.384, 2.119, 11.382], [6.909, 9.927, 2.846], [5.603, 11.224, 4.718], [5.726, 0.667, 7.247], [1.898, 1.055, 7.584], [5.021, 7.085, 10.19], [3.861, 0.673, 2.276], [10.583, 1.587, 7.152], [9.623, 1.333, 11.128], [0.45, 0.473, 9.56], [9.508, 7.756, 5.732], [8.322, 5.963, 8.174], [9.04, 3.095, 4.176], [1.199, 3.259, 8.743], [4.97, 5.148, 0.909], [9.845, 10.55, 8.242], [8.463, 0.262, 4.992], [2.515, 4.617, 10.673], [1.949, 10.227, 3.536], [7.406, 5.262, 5.443], [3.515, 10.784, 6.631], [2.288, 8.461, 9.956], [8.526, 7.853, 3.175], [6.575, 2.11, 3.675], [3.357, 11.17, 9.643], [7.525, 8.27, 9.497], [7.623, 2.438, 9.482], [11.313, 7.068, 2.377], [4.901, 9.312, 8.164], [4.016, 5.157, 8.5]], "Ta": [[0.678, 4.318, 10.242], [4.654, 6.904, 0.957], [0.458, 11.191, 3.878], [8.422, 4.055, 8.858], [3.782, 0.2, 0.49], [3.891, 1.26, 7.193], [3.815, 6.083, 6.885], [0.066, 11.346, 7.61], [7.797, 3.093, 2.35], [7.229, 0.277, 3.699], [11.243, 0.55, 0.19], [10.694, 5.186, 2.232], [10.445, 7.856, 4.077], [7.926, 8.703, 1.578], [5.475, 10.103, 6.457], [9.084, 4.456, 5.39], [6.712, 6.67, 8.96]]}}, "structure_relaxed_by_dft": {"cubic_cell_side_angstrom": 11.367, "positions_angstrom": {"Hf": [[2.935, 6.472, 9.774], [7.644, 0.997, 11.206], [9.146, 9.526, 9.952], [2.125, 1.633, 9.729], [2.838, 9.579, 8.401]], "La": [[2.387, 6.092, 3.759], [11.258, 7.24, 7.35], [5.278, 3.875, 4.44], [8.221, 0.789, 7.397], [5.779, 9.702, 10.257], [4.196, 9.814, 3.33], [7.11, 7.52, 5.217], [5.042, 3.513, 10.582], [2.083, 2.467, 2.241], [1.0, 3.069, 6.275], [0.309, 7.85, 11.311]], "O": [[8.039, 0.988, 2.012], [9.784, 5.71, 3.919], [7.263, 9.614, 6.632], [0.743, 2.555, 11.245], [0.678, 7.467, 4.966], [5.786, 6.781, 7.337], [11.271, 0.634, 2.102], [9.266, 8.042, 0.442], [2.915, 7.51, 7.667], [6.856, 4.923, 9.81], [6.823, 4.562, 2.805], [6.932, 2.822, 0.625], [1.839, 0.195, 0.349], [10.681, 4.778, 6.335], [4.221, 9.69, 0.806], [6.408, 7.854, 0.916], [1.005, 9.565, 7.673], [0.042, 10.913, 5.705], [3.905, 2.293, 8.772], [3.347, 4.075, 3.254], [7.654, 11.063, 9.496], [5.583, 0.568, 11.191], [10.524, 9.637, 3.492], [10.402, 8.106, 9.332], [0.941, 6.076, 9.317], [3.72, 2.543, 5.898], [1.153, 1.568, 4.263], [9.373, 3.942, 1.638], [10.697, 10.131, 11.232], [2.264, 5.245, 6.151], [5.016, 8.714, 5.291], [4.171, 7.413, 2.743], [0.699, 4.317, 3.012], [10.093, 4.149, 9.584], [11.321, 5.389, 0.402], [2.789, 6.896, 0.448], [4.555, 6.019, 5.123], [8.395, 3.38, 7.053], [7.916, 10.232, 0.359], [3.385, 2.108, 0.019], [6.904, 9.913, 2.849], [5.61, 11.221, 4.723], [5.737, 0.675, 7.239], [1.906, 1.046, 7.575], [5.01, 7.082, 10.174], [3.862, 0.66, 2.291], [10.58, 1.588, 7.127], [9.605, 1.338, 11.096], [0.457, 0.475, 9.55], [9.499, 7.74, 5.732], [8.313, 5.944, 8.14], [9.027, 3.093, 4.151], [1.203, 3.245, 8.725], [4.946, 5.186, 0.923], [9.835, 10.547, 8.244], [8.468, 0.281, 4.988], [2.534, 4.597, 10.647], [1.921, 10.199, 3.523], [7.379, 5.255, 5.421], [3.523, 10.767, 6.614], [2.298, 8.448, 9.937], [8.512, 7.822, 3.173], [6.555, 2.114, 3.657], [3.363, 11.148, 9.639], [7.531, 8.238, 9.5], [7.624, 2.407, 9.452], [11.312, 7.059, 2.378], [4.913, 9.303, 8.167], [4.035, 5.135, 8.487]], "Ta": [[0.666, 4.308, 10.227], [4.619, 6.945, 0.971], [0.426, 11.168, 3.879], [8.412, 4.044, 8.843], [3.779, 0.176, 0.498], [3.888, 1.262, 7.187], [3.81, 6.073, 6.873], [0.079, 11.329, 7.609], [7.774, 3.096, 2.322], [7.227, 0.286, 3.693], [11.22, 0.549, 0.185], [10.666, 5.18, 2.226], [10.423, 7.842, 4.065], [7.924, 8.694, 1.577], [5.498, 10.108, 6.471], [9.061, 4.44, 5.383], [6.703, 6.651, 8.943]]}}, "run_times": ["melt and quench on the learned potential PET-MAD-S 1.6 (with VASP's single points, to correct its pressure), 6 runs (101 to 102 atoms): 10,010 to 10,894 s each on 4 vCPUs (AMD EPYC).", "r²SCAN+rVV10 relaxation in VASP, 6 runs (101 to 102 atoms): 692 to 9,646 s each on 16 vCPUs (AMD EPYC, Intel Xeon).", "r²SCAN response to a field in VASP, 4 runs (101 to 102 atoms): 1,880 to 5,270 s each on 16 vCPUs (AMD EPYC, Intel Xeon).", "r²SCAN+rVV10 force constants in VASP, 4 runs (101 to 102 atoms): 794 to 1,338 s each on 16 vCPUs (AMD EPYC, Intel Xeon).", "r²SCAN+rVV10 elastic constants in VASP, 6 runs (101 to 102 atoms): 1,462 to 4,185 s each on 16 vCPUs (AMD EPYC, Intel Xeon).", "HSE06 levels in VASP, 4 runs (101 to 102 atoms): 351 to 576 s each on 16 vCPUs (AMD EPYC, Intel Xeon).", "r²SCAN optical spectrum in VASP, 4 runs (101 to 102 atoms): 759 to 1,598 s each on 16 vCPUs (AMD EPYC, Intel Xeon).", "r²SCAN response to a field in VASP (again, by damped steps, as the Born charges had missed their sum rule) (101 atoms): 4,206 s on 16 vCPUs (AMD EPYC)."]}